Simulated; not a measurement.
{"formula": "Cu2RuCl6", "space_group": "R-3", "property": "one free layer's structure and bands, and the energy to peel it off the crystal", "method": {"name": "r²SCAN+rVV10", "program": "dft", "known_error": "Layers with moments or a Hubbard U are all but untested against measurement, and in our tests of r²SCAN+rVV10 on others its exfoliation energies lay within the wide scatter of measurements for three crystals and 35% under the one measurement for a fourth, and of gapless layers only graphene has been compared, whose work function it put 0.3 eV too low."}, "notes": ["The layer's values leave out spin–orbit coupling.", "The free layer keeps the order of spins that it has within the crystal, and no other was tried.", "Without a Hubbard U, r²SCAN can turn an insulating oxide or halide with moments into a metal, so the real layer may have a gap.", "The layer was relaxed with about 14 Å of vacuum between its images, keeping its symmetry, and wasn't tested for distortions or unstable vibrations. Its cell is converged to about 0.3% by its stress, with any steps made between relaxations in fixed cells.", "The space group and the ground state are the bulk crystal's, as are the sizes of the errors in the later notes, though their warnings about the method hold for the layer too.", "The remaining notes are on the crystal's structure and ground state.", "r²SCAN binds monovalent Cu in halides too weakly against divalent Cu and the metal, by 0.3 to 0.5 eV for each Cu atom in our tests against measurement. So it makes the real CuCl, CuBr and CuI unstable, and halides with less Cu too stable.", "Without a U, r²SCAN+rVV10 can turn an insulating oxide or halide with moments into a metal.", "r²SCAN+rVV10 can give a metal moments that are too large, or that the real one lacks, and can choose the wrong order."], "caution": "Some of these results are doubtful; see the notes after them.", "structure": {"free_layer": {"layer_group_in_its_standard_setting": "p-3", "cell": {"a": 6.163, "b": 6.163, "gamma": 120.0}, "columns": ["element", "x", "y", "height_Å", "moment_within_its_sphere_μB"], "atoms": [["Cu", 0.3333, 0.6667, -1.087, 0.22], ["Cu", 0.6667, 0.3333, 1.087, 0.22], ["Ru", 0.0, 0.0, 0.0, 0.96], ["Cl", 0.3145, 0.0119, -1.376, 0.05], ["Cl", 0.6975, 0.6855, -1.376, 0.05], ["Cl", 0.9881, 0.3026, -1.376, 0.05], ["Cl", 0.0119, 0.6975, 1.376, 0.05], ["Cl", 0.3026, 0.3145, 1.376, 0.05], ["Cl", 0.6855, 0.9881, 1.376, 0.05]], "relaxed_in": "r²SCAN+rVV10"}, "bulk_crystal": {"cell": {"a": 6.137, "c": 17.032}, "sites": [["Cu", "6c", 0, 0, 0.2534], ["Ru", "3a", 0, 0, 0], ["Cl", "18f", -0.0188, 0.3002, 0.9194]], "relaxed_in": "r²SCAN+rVV10", "starting_structure": "a calculated one, made by putting other elements into a structure from the Materials Project or the Crystallography Open Database and relaxing it with the learned potential PET-OMat"}}, "values": {"exfoliation_energy_meV_per_Å2": 19.3, "exfoliation_energy_meV_per_atom": 70, "layer_band_gap_eV": 0.0, "layer_states_at_fermi_level_per_eV_per_atom": 0.54, "layer_gap_of_one_spin_eV": 2.26, "layer_work_function_eV": 6.16, "layer_magnetic_order": "ferromagnetic", "layer_net_moment_μB_per_formula_unit": 2.0, "layer_thickness_between_outermost_nuclei_Å": 2.75, "layer_strain_when_freed_percent": 0.4, "layer_spacing_in_the_crystal_Å": 5.68, "shortest_contact_between_layers_Å": 3.5}, "ground_state": {"method": "r²SCAN+rVV10", "program": "dft", "energy_above_hull_meV_per_atom": 16, "magnetic_order": "ferromagnetic"}, "notes_on_the_results": {"notes": ["The layer is a half-metal, whose Fermi level lies in the gap of one spin.", "The shortest contact between the crystal's layers is Cu–Cl, which may be partly a chemical bond, unlike those in the van der Waals crystals of our tests.", "The remaining notes are on the crystal's structure and ground state.", "The Ru ions lie on a symmetry axis and, by a rough count from the net moment, may have their d level partly filled. Uniform strains that split it led to no clearly lower state, but no run started from a Jahn–Teller distortion that alternates from ion to ion. So r²SCAN+rVV10 could have missed a gap that needs such a distortion, or an order of the orbitals or charges.", "The ground state leaves out spin–orbit coupling, which is strong on Ru, and can change or remove the moments, and with them the order and any gap."]}, "run_times": {"this_property": ["r²SCAN+rVV10 single point, 7 runs (9 atoms, spin-polarised): from 12 s (81 k-points, cell with vacuum) to 75 s (972 k-points) on 16 vCPUs (AMD EPYC), summing to 4.7 min.", "r²SCAN+rVV10 relaxation in a fixed cell, 3 runs (9 atoms, 81 k-points, spin-polarised, cell with vacuum): from 9 s (4 steps) to 16 s (5 steps) on 16 vCPUs (AMD EPYC), summing to 40 s.", "r²SCAN+rVV10 single point with band energies, 2 runs (9 atoms, 81 k-points, spin-polarised, cell with vacuum): 17 s (bands at 126 k-points) and 33 s (bands at 78 k-points) on 16 vCPUs (AMD EPYC).", "Together these used 99 vCPU-minutes."]}}